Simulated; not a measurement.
{"formula": "DyPdSb", "space_group": "P6_3mc", "property": "electron–phonon coupling and superconductivity", "method": {"name": "An attempt at harmonic phonons and their coupling to the electrons by linear response in r²SCAN, without spin–orbit coupling, and then at the isotropic Eliashberg equations, with an assumed μ* of 0.13, the conventional value (arXiv:cond-mat/9604124), which we take at the phonons' root mean square energy", "program": "our DFT code"}, "notes": ["Our DFT code relaxed the crystal again in r²SCAN, where its volume is the same. Linear response gave its harmonic phonons and their coupling to the electrons, on a mesh that stands for a supercell 14 Å wide. The electrons' smearing of 0.4 eV, with which the phonons were calculated, can hide a weak charge-density wave. For the sums over the Fermi surface, the phonons and their coupling were interpolated onto a much denser mesh.", "The 4f moments of Dy, which would break the pairs and could remove any transition, are left out.", "The remaining notes are on the crystal's structure and ground state.", "A real form can lie above another if it is made at high pressure or temperature. DFT can also misrank two forms, as r²SCAN puts rutile above anatase, and hcp Co above bcc.", "Dy is calculated as trivalent, with its 4f electrons held in the core, so their moment and levels are left out. Its PAW file is pslibrary's, regenerated with an added f projector that was set by agreement with VASP.", "The ground state's values with spin–orbit coupling are our DFT code's without it, plus the changes that VASP finds in r²SCAN, since our DFT code can't add it with our PAW files that hold 4f electrons in the core."], "caution": "Some of these results are doubtful; see the notes after them.", "values": {"electron_phonon_coupling_lambda": null, "superconducting_temperature_without_4f_moments_K": null}, "structure": {"cell": {"a": 4.565, "c": 7.428}, "sites": [["Dy", "2a", 0, 0, 0], ["Pd", "2b", "1/3", "2/3", 0.162], ["Sb", "2b", "1/3", "2/3", 0.7724]], "relaxed_in": "r²SCAN", "starting_structure": "a calculated one from the Materials Project"}, "ground_state": {"method": "r²SCAN", "program": "our DFT code", "energy_above_hull_meV_per_atom": 62, "magnetic_order_without_4f_moments": "none"}, "notes_on_the_results": {"notes": ["No value is given. It is a semimetal or a poor metal, with a plasma energy of 1.1 eV in r²SCAN, whose few carriers depend too much on the functional and the mesh.", "The run's numbers follow all the same. They may be far off.", "Coupling: λ = 0.40, with 0.12 states per eV per atom at r²SCAN's Fermi level. The phonons that couple have a logarithmic mean of 11.5 meV and a root mean square of 12.5 meV, so λ⟨ω²⟩ = 62 meV². That product goes inversely as the mass of the atoms that move, so it weighs light atoms most, and compares the strength of scattering only between crystals of like masses. The highest phonon is 21.6 meV.", "Phonons under 12.6 meV give half of λ. By wavevector, the 7% of the zone that couples most strongly gives half. The three lowest of the 18 branches give 17%. By the atoms that move, Dy gives 0.13, Pd gives 0.15 and Sb gives 0.12.", "Transition: the isotropic Eliashberg equations give 0.22 K with an assumed repulsion of μ* = 0.13 at the phonons' root mean square energy, 0.52 K with 0.10 and none down to 0.1 K with 0.16. McMillan's formula gives 0.24 K, and Allen and Dynes's 0.25 K.", "The anisotropic equations, which let the gap vary over the Fermi surface as it can in a clean crystal, and follow the density of states away from the Fermi level, give 0.40 K. At a quarter of that temperature, the middle 90% of the states at the Fermi level have gaps of 0.007 to 0.069 meV, a spread of 113% of their mean. With a transition under 1 K, that spread is unsure, and isn't among the values.", "The coupling makes the electrons 1 + λ = 1.40 times as heavy, and with that their heat capacity over the temperature is γ = 1.23 mJ/(mol K²) per formula unit. The bands alone give a plasma energy of E = 1.1 eV and a Fermi speed of v = 0.29 × 10⁶ m/s, in the mean over directions. Without defects, the London penetration depth is then ħc√(1 + λ)/E = 211 nm. Mitrović's fit gives a superconducting gap of Δ = 0.0329 meV for the isotropic transition, and so a coherence length of ħv/(πΔ(1 + λ)) = 1320 nm.", "With an eighth of the points on the mesh for the Fermi surface, λ comes out 4% lower, and the transition within 0.1 K. The density of states on the mesh for the Fermi surface is 14% above the converged one, so λ is probably about as much too high. The figure that is given for the states at the Fermi level is the converged one, and not the mesh's. The phonons' own mesh wasn't refined. At q = (0.5, 0, 0) and q = (0.5, 0, 0.5) in the reciprocal axes of the cell that is given, where a distortion would double the primitive cell, the phonons are merely interpolated, so an instability there could be missed.", "The remaining notes are on the crystal's structure and ground state.", "The crystal lies 62 meV per atom above another structure of this formula, one from the Materials Project in space group F-43m."], "on_the_method": {"known_error": "In our tests on 39 superconductors it gave 0.3 to 5.5 times the measured transition temperature, and typically 1.3 times, on 20 its λ was typically 1.5 times the value inferred from experiment, and a few metals that hardly superconduct, or don't, got transitions of up to 12 K, but no crystal in those tests has 4f moments. Those runs had passed the checks that this one failed."}}, "run_times": {"this_property": ["Our DFT code, r²SCAN single point, 2 runs (6 atoms): 7 s (75 k-points) and 15 s (847 k-points) on 4 vCPUs (Intel Xeon).", "Our DFT code, r²SCAN relaxation (6 atoms, 320 k-points, 2 steps): 12 s on 4 vCPUs (Intel Xeon).", "Our DFT code, r²SCAN DFPT electron–phonon coupling with its ground state, Boltzmann resistivity and Eliashberg equations (6 atoms, 144 k-points, 18-point q-mesh, 3,888-point fine k- and q-mesh): 11 min on 16 vCPUs (AMD EPYC).", "Together these used 2.9 vCPU-hours."]}}